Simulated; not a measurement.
{"formula": "Tl2CoBr2F2", "space_group": "C2/m", "property": "altermagnetism and spin splitting", "method": {"name": "r²SCAN+U+rVV10 (U = 2.3 eV on Co)", "program": "dft", "known_error": "Its classing of a given order agreed with a second analysis for all 137 antiferromagnets in our tests, so it is as sure as the calculated order and structure."}, "notes": ["These values belong to the calculated collinear order, which may well not be the real one, and another order would have others.", "The values leave out spin–orbit coupling.", "The remaining notes are on the crystal's structure and ground state.", "In our tests on five chlorides and bromides, the gap in r²SCAN with a U was up to 1.5 eV too narrow. We have tested no fluoride, whose gap may be several eV too narrow.", "r²SCAN+U+rVV10 can choose the wrong magnetic order, or give one to a crystal that really has none."], "values": {"is_altermagnet": false, "largest_spin_moment_within_a_sphere_μB": 2.53}, "structure": {"cell": {"a": 12.507, "b": 3.89, "c": 7.864, "beta": 122.93}, "sites": [["Tl", "4i", 0.1723, 0, 0.7198], ["Co", "2a", 0, 0, 0], ["Br", "4i", 0.4412, 0, 0.7328], ["F", "4i", 0.1745, 0, 0.0603]], "relaxed_in": "r²SCAN+U+rVV10 (U = 2.3 eV on Co)", "starting_structure": "a calculated one from the Alexandria database"}, "ground_state": {"method": "r²SCAN+U+rVV10", "program": "dft", "energy_above_hull_meV_per_atom": 70, "magnetic_order": "antiferromagnetic"}, "notes_on_the_results": {"notes": ["In the calculated order, spins are parallel out to 6.55 Å, and opposed in all of the Co–Co pairs at 7.16 Å and in none at 7.78 Å. The real crystal's pattern can be another.", "It isn't an altermagnet, since a translation takes one spin's atoms to the other's, which makes the two spins' bands the same at every k-point. None of the orders that were searched is one."]}}